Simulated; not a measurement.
{"formula": "LiTl2SnBr6", "space_group": "P2_1/c", "property": "relaxed structure and formation energy", "method": {"name": "r²SCAN+rVV10", "program": "our DFT code"}, "notes": ["A learned potential took the relaxation's first steps, and DFT finished it. No distortion of lower symmetry was looked for, except any that an order of spins or orbitals brings, so the crystal may be unstable against one.", "The values with spin–orbit coupling rest on a further run, with no atom moved and the spins started along c. All the others leave it out. In our tests on six compounds, our DFT code and VASP differed by 0.01 eV per atom on average in the coupling's effect on the formation energy.", "The hull is built from a list of measured and predicted phases of these elements, in the same method. Most of those were relaxed by a learned potential and then loosely by DFT, which in a few left the potential's cell as it was.", "Without spin–orbit coupling, which lowers free atoms of Tl, Pb, Bi and Po, the cohesive energy is too high.", "A label such as Br1 counts that element's sites, in the structure's order.", "The formation energy is relative to bcc Li, hcp Tl, grey Sn and solid Br₂.", "Our list of phases has no other structure of this formula, so none was compared.", "r²SCAN+rVV10 can choose the wrong magnetic order, or give one to a crystal that really has none."], "caution": "Some of these results are doubtful; see the notes after them.", "values": {"formation_energy_eV_per_atom": -1.011, "energy_above_hull_meV_per_atom": 60, "cohesive_energy_eV_per_atom": 2.88, "band_gap_eV": 0.07, "gap_is_direct": false, "least_direct_gap_eV": 0.33, "density_g_per_cm3": 5.6, "volume_Å3_per_atom": 30.06, "magnetic_order": "antiferromagnetic", "kind_of_order_is_decided_in_this_method": true, "net_moment_μB_per_formula_unit": 0.0, "formation_energy_with_spin_orbit_eV_per_atom": -0.971, "band_gap_with_spin_orbit_eV": 0.06, "dimensions_of_bonding": 3, "is_polar": false, "nearest_neighbours_Å": {"Li–Br": 2.71, "Sn–Br": 2.77, "Tl–Br": 3.32}, "neighbours": {"Li": "6 Br (4 at 2.71 and 2 at 2.74 Å) [LiBr₆ octahedron]", "Tl": "8 Br at 3.32 to 3.57 Å [1 more Br at 4.05 Å]", "Sn": "6 Br (4 at 2.77 and 2 at 2.78 Å) [SnBr₆ octahedron]", "Br1": "1 Li at 2.74 Å, 1 Sn at 2.77 Å and 3 Tl (1 at 3.32, 1 at 3.51 and 1 at 3.57 Å)", "Br2": "1 Li at 2.71 Å, 1 Sn at 2.78 Å and 3 Tl (1 at 3.34, 1 at 3.54 and 1 at 3.56 Å)", "Br3": "1 Li at 2.71 Å, 1 Sn at 2.77 Å and 2 Tl at 3.32 and 3.33 Å"}, "lowest_mixture_of_other_formulas": [{"formula": "Tl2SnBr6", "space_group": "P2_1/c", "share_of_atoms": 0.45, "formation_energy_eV_per_atom": -0.897, "structure_is_from": "Alexandria"}, {"formula": "Tl3SnBr5", "space_group": "P2_12_12_1", "share_of_atoms": 0.27, "formation_energy_eV_per_atom": -0.927, "structure_is_by_analogy": true}, {"formula": "LiBr", "space_group": "Fm-3m", "share_of_atoms": 0.2, "formation_energy_eV_per_atom": -1.736, "structure_is_from": "the Materials Project"}, {"formula": "TlSn2Br5", "space_group": "I4/mcm", "share_of_atoms": 0.08, "formation_energy_eV_per_atom": -0.884, "structure_is_from": "the Materials Project"}], "energy_above_that_mixture_meV_per_atom": 60}, "structure": {"cell": {"a": 7.272, "b": 7.724, "c": 12.903, "beta": 123.94}, "sites": [["Li", "2a", 0, 0, 0], ["Tl", "4e", 0.2213, 0.0803, 0.7499], ["Sn", "2d", 0.5, 0, 0.5], ["Br", "4e", 0.148, 0.196, 0.4615], ["Br", "4e", 0.2729, 0.693, 0.465], ["Br", "4e", 0.3258, 0.0024, 0.2466]], "relaxed_in": "r²SCAN+rVV10", "before_relaxation": {"source": "a calculated one from the Alexandria database", "space_group": "P2_1/c", "cell": {"a": 7.558, "b": 7.879, "c": 13.165, "beta": 124.84}, "sites": [["Li", "2a", 0, 0, 0], ["Tl", "4e", 0.2284, 0.0747, 0.7501], ["Sn", "2d", 0.5, 0, 0.5], ["Br", "4e", 0.1587, 0.2036, 0.4585], ["Br", "4e", 0.2629, 0.7016, 0.4624], ["Br", "4e", 0.3285, 0.0096, 0.246]]}}, "notes_on_the_results": {"notes": ["Through its 6 Br, Li shares faces with 2 Tl, edges with 4 Tl, and corners with 2 Tl and 6 Sn. Through its 8 Br, Tl shares faces with 1 Li and 1 Sn, edges with 2 Li, 4 Tl and 2 Sn, and corners with 1 Li, 6 Tl and 1 Sn. Through its 6 Br, Sn shares faces with 2 Tl, edges with 4 Tl, and corners with 6 Li and 2 Tl.", "The band gap is indirect, from the zone-boundary point k = (0.5, 0.5, −0.5) to the zone-boundary point k = (0, 0, 0.5). The least direct gap lies at a point near k = (0.1, 0.43, 0.3). Here k is in the reciprocal axes of the conventional cell.", "Spin–orbit coupling changes the gap by at most a third, and on average narrows the direct gaps by under a third of the least one, so the bands are taken not to be inverted by it.", "In r²SCAN+rVV10, a gap as narrow as this crystal's is often half the real one, or less."], "on_the_method": {"known_error": "On compounds with a large volume per atom in our tests, it missed measured formation enthalpies by 0.06 eV per atom and volumes by 1.7% on average. Its competing phases and elements may have used any of our builds. Put on one zero, their energies agreed within 0.13 meV per atom in nine of ten, but about one magnetic run in fifty ended in another state."}}, "run_times": {"relaxation_and_ground_state": ["The learned potential PET-MAD, first guess at the structure, which DFT may not use (20 atoms): 13 s on 4 vCPUs (AMD EPYC).", "Our DFT code, r²SCAN+rVV10 single point, 9 runs: from 6 s (20 atoms, 36 k-points, light settings) to 30 s (20 atoms, 36 k-points, spin-polarised, light settings) on 16 vCPUs, summing to 2.7 min.", "Our DFT code, r²SCAN+rVV10 relaxation, 3 runs (20 atoms, spin-polarised): from 30 s (72 k-points, 7 steps) to 69 s (150 k-points, 4 steps) on 16 vCPUs, summing to 2.7 min.", "Our DFT code, r²SCAN+rVV10 single point with band energies, 7 runs (20 atoms, spin-polarised): from 27 s to 2.7 min (both of those: 150 k-points, bands at 17 k-points) on 16 vCPUs, summing to 11 min.", "Our DFT code, r²SCAN+rVV10+SOC single point with band energies, 2 runs (20 atoms, 60 k-points): 1.7 min (with a search for the band edges over many further k-points) and 2.2 min (bands at 16 k-points) on 16 vCPUs (Intel Xeon).", "Together these used 5.3 vCPU-hours."]}}